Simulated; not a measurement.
{"formula": "C10H10O6", "space_group": "P-1", "property": "electric field gradients and quadrupole couplings", "method": {"name": "r²SCAN+rVV10", "program": "dft", "known_error": "In our tests on 74 crystals, 83 quadrupole couplings of various elements lay typically 10% from the measured ones, and within 25% four times in five, though small ones can be far off."}, "notes": ["The gradients are for atoms at rest. Vzz is the tensor's principal value of largest size. A coupling is the size of eQVzz/h, for the isotope's tabulated quadrupole moment Q (Stone, IAEA, INDC(NDS)-0833, 2021). A site's number counts its element's sites in the structure's order.", "Our tests had no ²H. Where water or a CH₃, NH₃ or NH₄ group turns, a measured coupling is an average, and can be far smaller.", "The remaining notes are on the crystal's structure and ground state.", "In a crystal of molecules, the gap in r²SCAN+rVV10 was typically 35 to 45% narrower than by G₀W₀ in our tests."], "caution": "Some of these results are doubtful; see the notes after them.", "structure": {"cell": {"a": 6.609, "b": 6.916, "c": 11.121, "alpha": 73.86, "beta": 74.5, "gamma": 69.66}, "sites": [["C", "2i", 0.0273, 0.2045, 0.3492], ["C", "2i", 0.1154, 0.7309, 0.5299], ["C", "2i", 0.2123, 0.2298, 0.7511], ["C", "2i", 0.2291, 0.3654, 0.8183], ["C", "2i", 0.2894, 0.6705, 0.9262], ["C", "2i", 0.3745, 0.1648, 0.6498], ["C", "2i", 0.3822, 0.8138, 0.9606], ["C", "2i", 0.4146, 0.4341, 0.7814], ["C", "2i", 0.4206, 0.6272, 0.3208], ["C", "2i", 0.4417, 0.7604, 0.3867], ["H", "2i", 0.0127, 0.7791, 0.4578], ["H", "2i", 0.0691, 0.1737, 0.7788], ["H", "2i", 0.1012, 0.4138, 0.8974], ["H", "2i", 0.1469, 0.7664, 0.8817], ["H", "2i", 0.1798, 0.5584, 0.5503], ["H", "2i", 0.2373, 0.566, 1.0144], ["H", "2i", 0.2878, 0.2478, 0.235], ["H", "2i", 0.2818, 0.5665, 0.3447], ["H", "2i", 0.3158, 1.01, 0.0655], ["H", "2i", 0.3604, 0.0581, 0.5993], ["O", "2i", 0.0046, 0.9018, 0.7101], ["O", "2i", 0.1941, 0.285, 0.3156], ["O", "2i", 0.2467, 0.9166, 0.0463], ["O", "2i", 0.2884, 0.824, 0.4887], ["O", "2i", 0.4317, 0.1711, 0.0878], ["O", "2i", 0.459, 0.5581, 0.8416]], "relaxed_in": "r²SCAN+rVV10", "starting_structure": "a measured one from the Crystallography Open Database"}, "values": {"sites": {"C1": {"Vzz_1e21_V_per_m2": 3.81, "asymmetry": 0.83}, "C2": {"Vzz_1e21_V_per_m2": 3.98, "asymmetry": 0.23}, "C3": {"Vzz_1e21_V_per_m2": 3.16, "asymmetry": 0.13}, "C4": {"Vzz_1e21_V_per_m2": 1.26, "asymmetry": 0.48}, "C5": {"Vzz_1e21_V_per_m2": 3.84, "asymmetry": 0.39}, "C6": {"Vzz_1e21_V_per_m2": 1.97, "asymmetry": 0.36}, "C7": {"Vzz_1e21_V_per_m2": 4.09, "asymmetry": 0.71}, "C8": {"Vzz_1e21_V_per_m2": -3.76, "asymmetry": 0.32}, "C9": {"Vzz_1e21_V_per_m2": 1.46, "asymmetry": 0.3}, "C10": {"Vzz_1e21_V_per_m2": -3.68, "asymmetry": 0.18}, "H1": {"Vzz_1e21_V_per_m2": 2.57, "asymmetry": 0.07, "isotope": "2H", "quadrupole_coupling_size_MHz": 0.178, "highest_NQR_line_MHz": 0.137}, "H2": {"Vzz_1e21_V_per_m2": 2.81, "asymmetry": 0.04, "isotope": "2H", "quadrupole_coupling_size_MHz": 0.194, "highest_NQR_line_MHz": 0.148}, "H3": {"Vzz_1e21_V_per_m2": 3.0, "asymmetry": 0.1, "isotope": "2H", "quadrupole_coupling_size_MHz": 0.207, "highest_NQR_line_MHz": 0.161}, "H4": {"Vzz_1e21_V_per_m2": 2.49, "asymmetry": 0.07, "isotope": "2H", "quadrupole_coupling_size_MHz": 0.172, "highest_NQR_line_MHz": 0.132}, "H5": {"Vzz_1e21_V_per_m2": 2.55, "asymmetry": 0.08, "isotope": "2H", "quadrupole_coupling_size_MHz": 0.176, "highest_NQR_line_MHz": 0.136}, "H6": {"Vzz_1e21_V_per_m2": 2.61, "asymmetry": 0.07, "isotope": "2H", "quadrupole_coupling_size_MHz": 0.18, "highest_NQR_line_MHz": 0.138}, "H7": {"Vzz_1e21_V_per_m2": 3.17, "asymmetry": 0.1, "isotope": "2H", "quadrupole_coupling_size_MHz": 0.219, "highest_NQR_line_MHz": 0.17}, "H8": {"Vzz_1e21_V_per_m2": 2.89, "asymmetry": 0.1, "isotope": "2H", "quadrupole_coupling_size_MHz": 0.2, "highest_NQR_line_MHz": 0.155}, "H9": {"Vzz_1e21_V_per_m2": 2.64, "asymmetry": 0.13, "isotope": "2H", "quadrupole_coupling_size_MHz": 0.182, "highest_NQR_line_MHz": 0.143}, "H10": {"Vzz_1e21_V_per_m2": 2.82, "asymmetry": 0.07, "isotope": "2H", "quadrupole_coupling_size_MHz": 0.195, "highest_NQR_line_MHz": 0.15}, "O1": {"Vzz_1e21_V_per_m2": -14.5, "asymmetry": 0.06, "Vzz_axis": "at 90° to its shortest bond (to C)", "isotope": "17O", "quadrupole_coupling_size_MHz": 9.0, "highest_NQR_line_MHz": 2.7}, "O2": {"Vzz_1e21_V_per_m2": 13.1, "asymmetry": 0.36, "Vzz_axis": "at 41° to the line to its nearest atom, an H", "isotope": "17O", "quadrupole_coupling_size_MHz": 8.11, "highest_NQR_line_MHz": 2.37}, "O3": {"Vzz_1e21_V_per_m2": 12.5, "asymmetry": 0.19, "Vzz_axis": "at 45° to the line to its nearest atom, an H", "isotope": "17O", "quadrupole_coupling_size_MHz": 7.75, "highest_NQR_line_MHz": 2.31}, "O4": {"Vzz_1e21_V_per_m2": 17.4, "asymmetry": 0.76, "Vzz_axis": "at 33° to its shortest bond (to C)", "isotope": "17O", "quadrupole_coupling_size_MHz": 10.8, "highest_NQR_line_MHz": 2.96}, "O5": {"Vzz_1e21_V_per_m2": -12.6, "asymmetry": 0.45, "Vzz_axis": "at 89° to its shortest bond (to C)", "isotope": "17O", "quadrupole_coupling_size_MHz": 7.78, "highest_NQR_line_MHz": 2.25}, "O6": {"Vzz_1e21_V_per_m2": 18.1, "asymmetry": 0.72, "Vzz_axis": "at 32° to its shortest bond (to C)", "isotope": "17O", "quadrupole_coupling_size_MHz": 11.2, "highest_NQR_line_MHz": 3.1}}}, "ground_state": {"method": "r²SCAN+rVV10", "program": "dft", "energy_above_hull_meV_per_atom": 214, "magnetic_order": "none"}, "notes_on_the_results": {"notes": ["By Löwdin's projections, O1's p orbital along the axis of Vzz holds 1.82 electrons, and the two across it 1.48 each on average; O4's p orbital along the axis of Vzz holds 1.25 electrons, and the two across it 1.72 each on average; O6's p orbital along the axis of Vzz holds 1.25 electrons, and the two across it 1.74 each on average. These counts move charge from anions to cations, so they compare only between sites with like neighbours, and to about 0.03 electron. In our tests such counts followed large changes of a gradient, but not always those of about 10%.", "Where the asymmetry is near 1, Vzz's sign and axis say little.", "The remaining notes are on the crystal's structure and ground state.", "Its volume ends 6% smaller than in the measured structure from which it began. The calculation leaves out thermal and zero-point expansion."]}, "run_times": {"this_property": ["r²SCAN+rVV10 single point with electric field gradients (52 atoms, 90 k-points): 24 s on 16 vCPUs (Intel Xeon).", "r²SCAN+rVV10 single point (52 atoms, 90 k-points): 28 s on 16 vCPUs (Intel Xeon).", "Together these used 14 vCPU-minutes."]}}